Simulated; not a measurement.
{"formula": "Fe5SiB2", "space_group": "I4/mcm", "property": "surface energy and work function", "of": {"face": "(1 0 1)", "terminations": ["B, with Fe at 0.43 Å beneath it as cut", "Fe, with Si at 0.28 Å beneath it as cut"]}, "method": {"name": "r²SCAN on a slab", "program": "dft", "known_error": "In our r²SCAN tests on four faces of Fe and Ni, work functions were 0.25 to 1.0 eV too low, and Fe's mean surface energy matched measurement; other magnets' are untested."}, "notes": ["The slab was started in the crystal's magnetic order, and no other was tried at the face.", "The surface stress is rough: in our test on one face of a metal, it went from 0.8 to 1.9 N/m with the mesh and the thickness.", "The moments are sizes, for each element's outermost atoms, however deep those lie. Each is within a sphere whose radius is about 0.4 of its atom's shortest bond, so a change in that bond at the face changes the value by that alone.", "The slab's two sides differ, so its energy and stress are their means, and any pair of numbers is in the order of the terminations.", "The slab is bare and stoichiometric. A learned potential (PET-OMat) chose its cut and starting positions, from which r²SCAN relaxed it, with its middle held. A reconstruction may have been missed, and no other thickness was tried.", "The remaining notes are on the crystal's structure and ground state.", "r²SCAN can give a metal moments that are too large, or that the real one lacks, and can choose the wrong order."], "structure": {"cell": {"a": 5.549, "c": 10.262}, "sites": [["Fe", "4c", 0, 0, 0], ["Fe", "16l", 0.1683, 0.6683, 0.1381], ["Si", "4a", 0, 0, 0.25], ["B", "8h", 0.3825, 0.8825, 0]], "relaxed_in": "r²SCAN", "starting_structure": "a calculated one from the Materials Project", "slab": {"atoms": 48, "thickness_A": 14.6, "surface_cell": {"a": 5.55, "b": 6.46, "gamma": 115.4}}}, "values": {"mean_surface_energy_J_per_m2": 2.59, "work_function_eV": [4.76, 4.39], "mean_tensile_surface_stress_averaged_over_directions_N_per_m": 2.2, "outer_atoms_move_out_from_slab_middle_A": [{"B": -0.16}, {"Fe": -0.2}], "moment_within_spheres_of_topmost_atoms_μB": [{"Fe": 2.71}, {"Fe": 2.59}], "their_moment_within_spheres_in_the_crystal_μB": [{"Fe": 2.29}, {"Fe": 2.29}]}, "ground_state": {"method": "r²SCAN", "program": "dft", "energy_above_hull_meV_per_atom": 0, "magnetic_order": "ferromagnetic"}, "notes_on_the_results": {"notes": ["The cut breaks 40.2 Fe–Fe (2.50 to 2.92 Å), 21.6 Fe–B (2.15 to 2.22 Å) and 15.4 Fe–Si (2.36 to 2.57 Å) bonds per nm², for the two new faces together.", "Another cut of this face gives 2.66 J/m², as the mean of its two sides.", "Another cut of this face gives 2.66 J/m²."]}, "run_times": {"this_property": ["The learned potential PET-OMat, first guess at the structure, which DFT may not use (16 atoms): 8 s on 4 vCPUs (Intel Xeon).", "The learned potential PET-OMat, screening and relaxations of candidate slabs, 3 runs (at most 96 atoms): from 64 s (1 face) to 2.6 min (13 faces) on 16 vCPUs, summing to 5.5 min.", "r²SCAN relaxation in a fixed cell, 7 runs (spin-polarised, cell with vacuum): from 2.8 min (32 atoms, 49 k-points, 4 steps) to 5.0 h (96 atoms, 28 k-points, 6 steps) on 16 vCPUs, summing to 11 h.", "r²SCAN single point, 10 runs (spin-polarised): from 2.6 min (32 atoms, 100 k-points, cell with vacuum) to 24 min (48 atoms, 90 k-points, cell with vacuum) on 16 vCPUs, summing to 1.8 h.", "r²SCAN single point, 3 runs (spin-polarised): from 7.2 min (32 atoms, 765 k-points) to 67 min (96 atoms, 45 k-points, cell with vacuum) on 32 vCPUs (AMD EPYC), summing to 98 min.", "Together these used 251 vCPU-hours.", "These runs were for 7 cuts of its faces together."]}}